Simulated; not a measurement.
{"property": "capture of carriers at a defect's level", "host": "β-Ga₂O₃", "formula": "Ga2O3", "space_group": "C2/m", "defect": "Cr on a site of Ga", "symbol": "Cr_Ga", "level": "(+2/+1)", "lies_on": "site 2 of Ga's 2 kinds (6 O at a mean 2.00 Å in the crystal)", "method": "Every value is calculated by DFT, and not measured, in our plane-wave PAW DFT code. Each is under its method's name: the screened hybrid HSE06; DD-r²SCAN, which is r²SCAN with a share of 1/ε∞ = 0.265 of unscreened exact exchange; the middle-range hybrid HISS; or plain r²SCAN, whose gap is too narrow. The cell has 170 sites, on r²SCAN's lattice, with one mean-value k-point and smooth cutoffs centred on 510 eV (HSE06 and HISS) and 540 eV (DD-r²SCAN and r²SCAN). Each charge's start came from a search of many sites, shapes and spins in r²SCAN and HSE06. HSE06 relaxed those starts. To find two states that a downhill path joins, one charge's structure is then given the other charge and relaxed. Each method relaxed both states at those spins, and followed each along the line through the minima, with closed shells kept unpolarised. Lower electronic states were searched for at both minima's structures, and not at the other points. The points take a looser SCF tolerance than the default, which moved a test's energy by under 0.2 meV. Where the carrier leaves its orbital on the defect, the difference of the two curves is extended as a straight line. Levels have Kumagai and Oba's correction (Phys. Rev. B 89, 195205), and count from that method's own band edges. The ions beyond the cell are added, as a second vibration that a point charge displaces, to the relaxation energies, Huang–Rhys factors, light, barriers and cross-sections. Cross-sections follow Alkauskas, Yan and Van de Walle (Phys. Rev. B 90, 075202), on each method's anharmonic curves. All take HSE06's electron–phonon coupling with the bands within 26 meV of the edge, uncorrected for the cell's charge, and a point charge's Sommerfeld factor at HSE06's harmonic mean mass. That analysis is by our own code. There is no spin–orbit coupling, dispersion term, vibrational entropy or narrowing of the gap by vibrations.", "lab_check": {"result": "This kind missed most of the marks that were set before it was compared with measurements. Only its levels passed. The figures are HSE06's, mostly for Si, Ge and GaN, and no gate oxide or silicon nitride was checked.", "levels": "Passed in HSE06 and DD-r²SCAN, and missed in the other two. 55 of 57 were found, and missed by 0.13 eV on average (10% of the gap), and by up to 0.67. DD-r²SCAN's missed by 0.13, HISS's by 0.18 and r²SCAN's by 0.28. Differences within a host missed by 0.14 eV, which is 90% of their mean size, though those over 0.2 eV had the right sign in 93% of pairs. The only three in oxides (Ga₂O₃ and ZnO) were all about 0.4 eV too shallow (34 to 71% of their depth). HSE06's gaps of GaN and AlN are 8% too narrow, and the other hybrids' 5 to 16% too wide. Oxides' gaps may be further off.", "relaxation_energies": "Missed. 20 were too large by 0.17 eV on average (53% of the measured mean), as an offset and not a factor, and the other hybrids' were larger still. In GaN about 0.07 eV of that comes from how the measured ones are defined. Changes within a host were good to 28%, and those over 0.1 eV had the right sign in 96% of pairs. Ten phonon energies were 37% too low, largely as they leave out the ions beyond the cell.", "light": "Missed. All 16 energies were too low, by 0.45 eV on average (17%; DD-r²SCAN's missed by 12% and HISS's by 11%) and by up to 1.3 in ZnO, though changes over 0.2 eV within a host all had the right sign. Ten widths in GaN were within 11% on average, but their order was unreliable.", "cross_sections": "Missed badly. 30 of 44 got a value. The 16 that release under three times their relaxation energy were off by a median factor of 10, and by up to 10⁵. The other 14 were off by a median factor of about 6,000, and by up to 10¹⁰ or more, nearly all too low, as were all 7 at attractive centres.", "barriers": "Missed. The cross-sections' own had a value for only 11, which missed by 0.02 eV on average, or as much as their size. Of the 16 classical barriers on the curves, 8 were under 0.1 eV, and the rest were 0.12 to 2.3 eV. So a high barrier or a small cross-section here doesn't show that the real capture is slow."}, "known_error": "A random sample, of 69 levels of 25 defects, was repeated in HSE06 in a cell about twice as large, at one k-point. In gaps over 2 eV the levels moved by 0.3% of the gap on average, the relaxation energies by 1.5% of their mean and the barriers by 5% of theirs. In narrower gaps those were 1.3%, 7% and 27%, the last mostly in a few cases. Cross-sections typically moved under twofold, but at worst by over 10⁵ (in Ge). By the later, fuller set of those repeats, about one in nine distances between the minima, and one in seven Huang–Rhys factors, moved by 10% or more. Searching 26 crossings in all coordinates changed their barriers by about 20% of their mean, and lowered 5 by over 0.1 eV. In a small cell, VASP's HSE06 repeated 172 sums of the two relaxation energies to 0.3% of their mean in the wider gaps, and to 0.5% in the narrower. In one more it ended in another electronic state, and was 55% higher. A barrier that rests on an extended curve is rough. Searching 47 defects again, with three times the random moves, found a state that was over 0.1 eV lower at 5 of their 154 stable charges (3%), all in oxides.", "definitions": "Q is the mass-weighted distance along the straight line from the higher charge's minimum (x = 0) to the lower's (x = 1). A charge's relaxation energy is its energy at the other's structure above its own minimum. Its phonon energy is from the cell's curvature along Q about that minimum, and its Huang–Rhys factor counts the phonons in its relaxation. A barrier on the curves is the least classical energy at which the two states meet, with the carrier at its band's edge. Tunnelling or a crossing off the line can make a real activation energy far lower, and a repulsive centre's field adds to it. Marcus's is (released − λ)²/4λ, for the mean relaxation energy λ, where the two are within twofold. A capture is inverted if it releases more than the final charge's relaxation energy. Light's energies are vertical ones, between the level and that band's edge. They're given where they lie in the gap and both charges keep the carrier on the defect, and don't show that it glows. A width is at half height, for a Gaussian. It takes one vibration along the line for all those in the cell, and so is narrower than they would give wherever soft and stiff ones both take part. A cross-section is for direct capture by many phonons alone, into one final structure, and is the coefficient over √(3kT/m), with the density-of-states mass. It leaves out capture through excited or hydrogen-like states, other vibrations, Auger capture and light, so a real one can be far larger. The carrier is taken to be in its band, though many oxides trap holes by themselves. A host's atom between the sites, with an empty site beside it, has sometimes just swung aside by about 1 Å, with its bonds whole. A small v is a vacancy.", "notes_with_values_in_HSE06_unless_they_name_another_method": ["In this host HSE06 traps a hole with no defect, about 0.24 eV from its band's edge. So a defect binds one only by as much as its level is deeper than that.", "Some of these results are doubtful; see the notes after them."], "band_gap_eV": {"HSE06": 4.21, "DD-r²SCAN": 5.54, "HISS": 5.39, "r²SCAN": 3.02}, "level_above_valence_band_eV": {"HSE06": 0.12, "DD-r²SCAN": 0.75, "HISS": 0.52, "r²SCAN": -0.25}, "distance_between_the_minima_u½Å": {"HSE06": 2.45, "DD-r²SCAN": 2.76, "HISS": 3.1, "r²SCAN": 1.53}, "longest_move_of_an_atom_Å": {"HSE06": 0.25, "DD-r²SCAN": 0.25, "HISS": 0.21, "r²SCAN": 0.09}, "part_of_each_relaxation_energy_from_ions_beyond_the_cell_eV": 0.3, "states": [{"charge": 2, "net_spin_μB": 1, "structure_in_HSE06": "One Cr lies on a 6-fold site of Ga, with 6 O at 1.85 to 2.03 Å.", "relaxation_is_a_rough_one_from_an_extended_curve_in": "HSE06, DD-r²SCAN, HISS and r²SCAN", "relaxation_energy_eV": {"HSE06": 1.09, "DD-r²SCAN": 1.14, "HISS": 1.29, "r²SCAN": 0.59}, "phonon_energy_meV": {"HSE06": 35, "DD-r²SCAN": 35, "HISS": 31, "r²SCAN": 33}, "Huang_Rhys_factor": {"HSE06": 26.0, "DD-r²SCAN": 28.0, "HISS": 36.0, "r²SCAN": 12.0}}, {"charge": 1, "net_spin_μB": 2, "structure_in_HSE06": "One Cr lies on a 6-fold site of Ga, with 6 O at 1.84 to 2.02 Å.", "relaxation_energy_eV": {"HSE06": 1.44, "DD-r²SCAN": 1.57, "HISS": 1.57, "r²SCAN": 0.72}, "phonon_energy_meV": {"HSE06": 38, "DD-r²SCAN": 37, "HISS": 36, "r²SCAN": 39}, "Huang_Rhys_factor": {"HSE06": 34.0, "DD-r²SCAN": 39.0, "HISS": 39.0, "r²SCAN": 15.0}}], "electron_capture": {"reaction": "Cr_Ga(+2) + e⁻ → Cr_Ga(+1)", "centre": "attractive", "energy_released_eV": {"HSE06": 4.09, "DD-r²SCAN": 4.79, "HISS": 4.87, "r²SCAN": 3.27}, "barrier_rests_on_an_extended_curve_in": "HSE06, DD-r²SCAN, HISS and r²SCAN", "Marcus's_barrier_eV": {"HSE06": 1.58, "DD-r²SCAN": 2.16, "HISS": 2.07, "r²SCAN": "over 2.5"}, "emitted_light_eV": {"HSE06": 2.65, "DD-r²SCAN": 3.21, "HISS": 3.3, "r²SCAN": 2.55}, "its_width_at_0_K_eV": {"HSE06": 0.68, "DD-r²SCAN": 0.67, "HISS": 0.6, "r²SCAN": 0.49}, "doubts_on_the_cross_section": "The coupling along the line is very weak, as it is where symmetry forbids it, so other vibrations, or a band just past the edge, may carry the capture. An attractive centre often captures much faster through its hydrogen-like states.", "direct_multiphonon_cross_section_at_300_K_cm²": {"HSE06": "under 1e-24", "DD-r²SCAN": "under 1e-24", "HISS": "under 1e-24"}, "in_HSE06": {"coupling_eV_per_u½Å": 0.0002, "coupling_taken_at": "Cr_Ga(+2)", "Sommerfeld_factor_at_300_K": 15.0}}, "hole_capture": {"reaction": "Cr_Ga(+1) + h⁺ → Cr_Ga(+2)", "centre": "repulsive", "energy_released_eV": {"HSE06": 0.12, "DD-r²SCAN": 0.75, "HISS": 0.52, "r²SCAN": -0.25}, "barrier_rests_on_an_extended_curve_in": "HSE06 and DD-r²SCAN", "barrier_on_the_curves_eV": {"DD-r²SCAN": 0.04}, "Marcus's_barrier_eV": {"HSE06": 0.26, "DD-r²SCAN": 0.07, "HISS": 0.15, "r²SCAN": 0.31}, "absorbed_light_that_frees_the_carrier_eV": {"HSE06": 1.56, "DD-r²SCAN": 2.33, "HISS": 2.09, "r²SCAN": 0.47}, "doubts_on_the_cross_section": "A point charge overstates the repulsion of so heavy or weakly screened a carrier.", "direct_multiphonon_cross_section_at_300_K_cm²": {"HSE06": 5.2e-23, "DD-r²SCAN": 1.1e-19, "HISS": 2.9e-21}, "its_range_among_the_hybrids_in_decades": 3.3, "in_HSE06": {"coupling_eV_per_u½Å": 0.032, "coupling_taken_at": "Cr_Ga(+2)", "Sommerfeld_factor_at_300_K": 1.4e-05, "coefficient_at_300_K_cm³_per_s": 3.1e-16, "cross_section_cm²": {"150 K": "under 1e-24", "450 K": 2.2e-21}, "its_activation_energy_near_300_K_eV": 0.27}}, "agreement_between_methods": {"the_level_lies": {"in the gap's lower half": "HSE06, DD-r²SCAN and HISS", "outside the gap": "r²SCAN"}, "the_lower_barrier_on_the_curves_is": {"the hole's": "HSE06, DD-r²SCAN, HISS and r²SCAN"}, "the_electron's_capture_is": {"inverted": "HSE06, DD-r²SCAN, HISS and r²SCAN"}, "the_hole's_capture_is": {"not inverted": "HSE06, DD-r²SCAN, HISS and r²SCAN"}, "range_of_λ_among_the_hybrids_as_percent_of_its_mean": 13}, "atoms_in_HSE06": {"orbital_that_takes_the_carrier": "By Löwdin's projections at x = 0.5 and one k-point, which can make like atoms differ, it has 38% on O7 (mostly p) and 38% on O8 (mostly p), and 94% on the half of the atoms that is furthest from the defect.", "bonds_and_near_distances_that_change_most_Å_from_+2_to_+1": ["O7–O8 2.32 → 2.81", "O7–Ga2 2.065 → 1.940", "O8–Ga5 2.060 → 1.938", "Ga1–O7 1.910 → 1.835", "Ga3–O7 1.910 → 1.835", "O8–Ga6 1.910 → 1.836", "Ga4–O8 1.909 → 1.835"], "columns": "atom | place at x = 0, in Å from the defect's middle | move to x = 1, in Å | moments at x = 0 and 1, in μB | Bader charges likewise", "nearest_atoms": ["Cr1 | 0.00 0.00 0.00 | -0.02 0.02 0.00 | 1.93 1.93 | 2.19 2.18", "O1 | -1.82 0.01 -0.29 | -0.02 0.00 0.00 | -0.03 -0.03 | -1.22 -1.22", "O2 | 0.32 -1.41 -1.14 | -0.01 -0.01 -0.01 | 0.00 0.03 | -1.22 -1.25", "O3 | 0.32 1.46 -1.15 | -0.01 -0.01 0.01 | 0.03 0.01 | -1.25 -1.23", "O4 | 1.84 0.01 0.64 | -0.01 0.01 0.00 | 0.00 0.00 | -1.29 -1.29", "O5 | -0.16 1.49 1.37 | -0.01 0.01 0.00 | 0.00 0.01 | -1.31 -1.31", "O6 | -0.16 -1.48 1.38 | -0.01 0.02 -0.01 | 0.01 0.01 | -1.31 -1.31", "Ga1 | 1.79 -2.98 5.04 | 0.05 -0.04 -0.02 | -0.01 0.00 | 1.98 1.98", "Ga2 | 4.83 -4.55 5.66 | -0.09 0.00 -0.03 | 0.00 0.00 | 2.05 2.05", "Ga3 | 1.80 -6.11 5.04 | 0.05 0.05 -0.02 | -0.01 0.00 | 1.98 1.98", "O7 | 2.77 -4.55 5.54 | 0.06 0.00 -0.24 | -0.45 0.00 | -1.04 -1.34", "Ga4 | 3.29 -6.11 8.32 | -0.05 0.04 0.02 | -0.01 0.00 | 1.98 1.98", "Ga5 | 0.26 -4.54 7.71 | 0.08 0.00 0.03 | 0.00 0.00 | 2.05 2.05", "Ga6 | 3.29 -2.98 8.32 | -0.05 -0.05 0.02 | -0.01 0.00 | 1.98 1.98", "O8 | 2.32 -4.54 7.81 | -0.06 0.00 0.24 | -0.45 0.00 | -1.04 -1.34"]}, "curves_in_HSE06": {"columns": "x | Q in u½Å | the cell's energy in eV above its own minimum, of Cr_Ga(+2) | of Cr_Ga(+1). Brackets mark a point that the curve leaves out, as one charge's electrons are changing their state there or before it, and a dash one that wasn't obtained.", "points": ["-1.37 | -3.36 | 2.650 | –", "-1.08 | -2.64 | 1.451 | –", "-0.76 | -1.86 | 0.642 | –", "-0.43 | -1.04 | 0.180 | (1.794)", "0.00 | 0.00 | 0.000 | 1.143", "0.25 | 0.61 | 0.051 | 0.624", "0.50 | 1.23 | 0.183 | 0.270", "0.75 | 1.84 | (0.346) | 0.066", "1.00 | 2.45 | (0.407) | 0.000", "1.36 | 3.34 | (0.529) | 0.132", "1.78 | 4.37 | (0.959) | 0.588", "2.21 | 5.44 | – | 1.387", "2.68 | 6.59 | – | 2.586"]}, "host_crystal": {"primitive_cell_Å": ["0.0000 3.0398 0.0000", "-1.3888 0.0000 5.6410", "6.1283 -1.5199 0.0022"], "supercell_matrix": [[-2, -2, -1], [-4, 1, 0], [1, -1, -2]], "nearest_image_Å": 12.6, "means_over_directions_in_r²SCAN": {"optical_permittivity": 3.78, "static_permittivity": 11.0, "mean_longitudinal_optical_phonon_meV": 80}, "masses_of_one_band_and_valley_in_HSE06": {"electron": {"density_of_states": 0.27, "harmonic_mean": 0.27}, "hole": {"density_of_states": 3.7, "harmonic_mean": 3.6}}}, "notes_on_the_results": {"notes_with_values_in_HSE06_unless_they_name_another_method": ["This Cr_Ga(+2) lies 0.77 eV above the lowest that was found at that charge, which lies on site 1 of Ga's 2 kinds (4 O at a mean 1.84 Å in the crystal). The level between the two charges' lowest states, which needs a change of site, is at 0.89 eV from the valence band's edge.", "Cr_Ga(+2) has opposed moments, and may be a broken-symmetry stand-in for its true spin state.", "In r²SCAN an atom ended over 0.25 Å from its start, so the values are for another structure than HSE06's.", "In r²SCAN the level lies outside the gap, so one of the two charges would give up its carrier to a band.", "In r²SCAN the curves leave out one or more points at or between the minima, from where the energy or slope breaks from their trend, so barriers beyond that are less sure."]}, "run_times": ["HSE06 relaxation and search for lower electronic states in our DFT code, 4 runs (170 atoms): 29 to 66 s each on one H100.", "HSE06 in our DFT code: both charges' relaxations, the points of both curves, and the searches for lower electronic states (170 atoms): 347 s on one H100.", "HSE06 relaxation of the perfect supercell, and band edges in the primitive cell, in our DFT code (170 atoms): 19 s on one H200.", "HSE06 electron–phonon couplings with the band edges in our DFT code (170 atoms): 159 s on one H100.", "DD-r²SCAN in our DFT code: both charges' relaxations, the points of both curves, and the searches for lower electronic states (170 atoms): 516 s on one H100.", "DD-r²SCAN relaxation of the perfect supercell, and band edges in the primitive cell, in our DFT code (170 atoms): 17 s on one H200.", "HISS in our DFT code: both charges' relaxations, the points of both curves, and the searches for lower electronic states (170 atoms): 474 s on one H100.", "HISS relaxation of the perfect supercell, and band edges in the primitive cell, in our DFT code (170 atoms): 51 s on one H200.", "r²SCAN in our DFT code: both charges' relaxations, the points of both curves, and the searches for lower electronic states (170 atoms): 1,519 s on 32 vCPUs (AMD EPYC).", "r²SCAN relaxation of the perfect supercell, and band edges in the primitive cell, in our DFT code (170 atoms): 20 s on 32 vCPUs (AMD EPYC)."]}